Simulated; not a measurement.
{"formula": "Na3LiPb3O8", "space_group": "R-3m", "property": "spin–orbit splittings at the band edges", "method": {"name": "r²SCAN with spin–orbit coupling", "program": "dft", "known_error": "In our tests on 11 semiconductors with no atom heavier than tellurium, r²SCAN's split-off energies were typically 5% under the measured ones (in Carrier and Wei, arXiv:cond-mat/0403409), while its gaps are usually too narrow, and its spin splittings have had only one test against measurement (Sakano et al., arXiv:1205.3005)."}, "notes": ["The bands, and so the gap, were made self-consistent with spin–orbit coupling, with no atom moved.", "The crystal has an inversion, which with time reversal keeps every level twofold, so no band's spins are split.", "The remaining notes are on the crystal's structure and ground state.", "The gap in r²SCAN is typically 20 to 30% too narrow, by our tests."], "values": {"r²SCAN_gap_without_the_coupling_eV": 1.25, "r²SCAN_gap_with_the_coupling_eV": 1.27, "valence_top_at": "Γ", "conduction_bottom_at": "Γ", "valence_spin_splitting_meV": 0, "valence_spin_splitting_coefficient_α_eV_Å": 0, "conduction_spin_splitting_meV": 0, "conduction_spin_splitting_coefficient_α_eV_Å": 0}, "structure": {"cell": {"a": 6.51, "c": 16.479}, "sites": [["Na", "9d", 0.5, 0, 0.5], ["Li", "3a", 0, 0, 0], ["Pb", "9e", 0.5, 0, 0], ["O", "6c", 0, 0, 0.2549], ["O", "18h", 0.1646, 0.8354, 0.5997]], "relaxed_in": "r²SCAN", "starting_structure": "a calculated one from the Alexandria database"}, "ground_state": {"method": "r²SCAN", "program": "dft", "energy_above_hull_meV_per_atom": 60, "magnetic_order": "none"}, "notes_on_the_results": {"notes": ["Without the coupling, neither edge is a threefold level that lies clear of the other bands, so no split-off energy is given."]}, "run_times": {"this_property": ["r²SCAN+SOC single point with band energies (15 atoms, 4×4×4 k-mesh, with a search for the band edges over many further k-points): 7 s on 16 vCPUs (Intel Xeon)."]}}